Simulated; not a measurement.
{"material": "amorphous Al₅₃La₃₈Zr₉ oxide", "nominal_atomic_percent": {"Al": 20.83, "La": 14.93, "O": 60.71, "Zr": 3.54}, "how_its_cells_were_made": "The learned potential PET-MAD-S 1.6 cooled 6 melts of about 100 atoms (starting temperature 3700 to 4100 K) at 80 to 91 K/ps, with its pressure corrected to DFT's, to 45% of their starting temperature, and then to 300 K in a few ps. VASP, in r²SCAN+rVV10 without spin, then relaxed each glass's atoms and volume at 0 K. Springs kept the hot anions from pairing. So fast a quench leaves more disorder than a real glass has, and the composition may really crystallise or unmix.", "cell": "Number 2 of 6. One cell's values scatter about the glass's.", "atoms_in_the_cell": {"Al": 21, "La": 15, "O": 60, "Zr": 3}, "structure": {"method": "A learned potential's quench, last relaxed in r²SCAN+rVV10 by our DFT code.", "cubic_cell_side_angstrom": 11.047, "positions_angstrom": {"Al": [[4.4, 9.38, 0.33], [1.03, 6.07, 9.9], [5.91, 1.28, 11.01], [4.49, 2.45, 2.5], [0.47, 3.74, 8.44], [3.91, 7.84, 8.73], [0.08, 1.07, 3.74], [1.92, 10.44, 1.96], [3.98, 10.45, 6.75], [3.9, 8.64, 3.31], [6.15, 4.79, 1.77], [5.56, 0.08, 4.2], [8.98, 10.71, 10.2], [3.32, 4.7, 0.79], [3.35, 4.89, 7.31], [2.59, 1.42, 4.63], [8.64, 2.34, 9.89], [6.8, 8.18, 10.15], [5.42, 2.21, 7.89], [9.91, 9.93, 1.97], [7.86, 1.7, 5.49]], "La": [[9.11, 9.27, 5.0], [0.83, 6.99, 2.52], [0.83, 2.49, 0.81], [0.01, 0.45, 7.45], [9.6, 7.52, 8.2], [7.15, 10.63, 7.75], [5.93, 5.08, 9.29], [1.06, 9.22, 10.28], [0.37, 3.91, 5.21], [8.31, 1.88, 2.05], [1.52, 7.75, 6.07], [9.24, 5.31, 0.31], [3.06, 1.2, 9.59], [5.83, 7.4, 6.21], [8.78, 5.77, 4.07]], "O": [[5.85, 8.39, 0.61], [1.71, 0.64, 3.16], [5.51, 2.38, 9.67], [4.38, 3.55, 7.67], [4.82, 10.97, 10.82], [2.42, 8.65, 4.17], [2.81, 5.67, 2.16], [10.73, 5.09, 9.29], [8.57, 3.29, 5.13], [2.79, 0.31, 5.94], [1.61, 5.79, 4.56], [10.23, 5.32, 2.42], [7.64, 1.18, 10.85], [1.19, 7.34, 8.64], [10.32, 3.06, 7.33], [5.13, 4.07, 3.05], [5.4, 9.67, 3.2], [7.15, 6.19, 2.17], [2.08, 4.85, 10.63], [4.77, 0.55, 7.89], [0.52, 9.35, 1.84], [9.77, 11.05, 0.68], [5.7, 7.9, 8.81], [7.86, 6.77, 10.03], [9.92, 10.93, 3.43], [7.57, 9.7, 9.89], [2.68, 3.25, 4.42], [4.25, 1.23, 3.8], [3.24, 2.97, 1.31], [10.37, 7.47, 4.27], [10.1, 9.6, 9.29], [6.95, 5.47, 7.12], [8.8, 0.38, 6.18], [9.67, 5.6, 6.42], [1.86, 10.68, 8.61], [1.04, 2.36, 9.35], [8.03, 3.78, 9.1], [7.06, 0.99, 4.11], [5.01, 5.08, 0.44], [4.79, 7.15, 3.54], [1.66, 4.44, 7.29], [6.91, 2.18, 6.94], [1.85, 0.3, 0.45], [7.53, 3.87, 1.27], [5.81, 1.74, 1.62], [3.96, 5.77, 5.89], [0.19, 6.98, 0.12], [10.8, 9.12, 6.6], [7.89, 8.6, 7.01], [3.83, 6.09, 8.51], [3.68, 8.73, 7.19], [9.74, 2.92, 0.08], [3.39, 8.57, 10.2], [0.67, 1.58, 5.28], [7.38, 7.66, 4.47], [3.3, 9.32, 1.74], [9.13, 0.94, 8.93], [10.62, 2.46, 2.84], [5.49, 10.25, 5.77], [8.5, 8.92, 2.24]], "Zr": [[6.68, 8.09, 2.58], [3.48, 5.15, 4.02], [8.49, 4.11, 7.09]]}}, "density": {"method": "The volume that VASP's r²SCAN+rVV10 gave after the learned potential's quench.", "known_error": "It was 4% from the measured density (root mean square) in 45 oxide glasses and dense films.", "g_per_cm3": 4.78}, "thermal_conductivity": {"method": "Calculated by the harmonic theory of Allen and Feldman, in r²SCAN+rVV10 without spin, by our plane-wave PAW DFT code. That relaxed the cell's atoms again at its volume, to 0.003 eV/Å, and found its force constants by perturbation theory, at 500 eV and Γ. They were interpolated to 4×4×4 wavevectors, with the long-ranged forces of the Born charges. A mode's diffusivity sums its couplings to the others by the heat flux, and we gave that sum's delta function a Gaussian's standard deviation of 1.2 meV, which is four spacings of the lower half of the modes. The modes have Bose–Einstein statistics, and the structure is frozen at every temperature. Anharmonicity, the long free paths of sound waves, any electrons' heat and a film's interfaces are left out.", "known_error": "It usually reads low, and it failed its check on films. For about 55 bulk oxide glasses at room temperature, it gave a median 0.8 of the measured value, and 0.65 to 1.1 for eight in ten. About a quarter of those were measured as diffusivities, which we multiplied by our own heat capacities. For 19 oxide and nitride films the median was 0.8 too, but that range was 0.5 to 1.6, and it predicted the changes between one laboratory's films no better than assuming none. In–Zn and In–Ga–Zn oxides read 0.45 to 0.75, and no oxide of Hf or Zr could be checked. Other temperatures are nearly unchecked, and the cold values can be much lower still, as Si₃N₄'s was at 100 K.", "at_300_k_w_per_m_k": 0.861, "along_x_y_and_z_at_300_k_w_per_m_k": [0.903, 0.848, 0.831], "by_temperature_w_per_m_k": {"100 K": 0.416, "150 K": 0.59, "200 K": 0.713, "250 K": 0.8, "300 K": 0.861, "400 K": 0.937, "500 K": 0.98, "600 K": 1.01}}, "dielectric_response": {"method": "Perturbation theory in r²SCAN+rVV10 by our DFT code, on a shifted 2×2×2 mesh, with the ions' part from the harmonic modes at Γ. One soft mode can dominate that part in a cell.", "known_error": "These weren't themselves checked against measurements. In 356 oxide cells both constants were a median 2% above those of a method in VASP, whose static constant erred by about 25% against measured oxides. That one was 1.6 to 1.8 times too high for five of nine films with much La or Zr, and only 0.4 to 0.6 of the four highest measured constants, those of Nb₂O₅, SrTa₂O₆, LaLuO₃ and a bismuth borate.", "electronic_dielectric_constant": 3.53, "static_dielectric_constant": 16.2, "mean_born_charges_e": {"Al": 2.74, "La": 3.97, "O": -2.19, "Zr": 4.72}}, "run_times": ["r²SCAN+rVV10 relaxation, perturbation theory with a field and Allen–Feldman sums in our DFT code (99 atoms): 525 s on 16 vCPUs (AMD EPYC)."]}